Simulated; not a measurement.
{"material": "amorphous SiO₂/largely crystalline HfO₂ with an oxide layer of 75% Te and 25% La", "family": "dipole layers between amorphous silica and largely crystalline hafnia", "design": {"dopant": "Te", "codopant": "La", "share": 25}, "added_cations_1e14_per_cm2": {"La": 1.81, "Te": 5.44}, "method": "Learned potentials made this structure. NEP89 quenched the two films, and PET-MAD relaxed them, and then, with every mass set to 25 u, melted the middle of the stack at 5000 K, held it at 3200 K for 4.5 ps, cooled it to 1400 K in 9 ps and then to 100 K, and relaxed it. r²SCAN at 500 eV (PAW, Γ point, dipole correction) then relaxed it for up to 12 steps, towards 0.12 eV/Å. Atoms tagged 0 stayed where the potentials put them, and those tagged 2 moved as one body. The undoped stacks' and crystalline oxides' values were calculated beforehand in the DFT code, with the same PAW files. A threshold shift is the vacuum step of a blank, which is the same stack with a layer of HfO₂, less this stack's.", "check_against_measurements": "This method missed its check: for six elements, differences between mean shifts were 0.32 V off, where 0.25 was allowed and predicting no change gives 0.44. That supports a large change's direction, and not its size. The other quantities are unchecked. No measured shift was compared for Te.", "limits": "There is no silicon channel, gate metal or fixed charge, and the layer was put at the interface by hand. The potentials have no explicit long-range electrostatics. PET-MAD's energies favour large dipoles more than r²SCAN's do, so it probably exaggerates differences between layers. The slab's free faces can set its gap. The melt's height is fixed by an assumed volume for each oxide, which the added thickness mostly repeats.", "note": "This is one small glass. Its step scatters from glass to glass by 0.6 to 1.2 V, depending on the layer, so only the mean of many is a prediction. A state's shares are as the DFT code divides it among the atoms, and another division would give other shares.", "zero_of_the_shifts": "The blank only adds HfO₂ to HfO₂, which should shift nothing, yet its vacuum step lies 0.26 ± 0.05 V from that of the stack with no layer, for an unknown cause. So the zero of these shifts is unsure by about that much, and those from the blank were mostly more negative than the measured ones.", "threshold_shift_of_all_cells_V": {"mean": -0.716, "standard_error": 0.081, "cells": 128, "mean_from_the_stack_with_no_layer": -0.451}, "r2SCAN": {"vacuum_step_hafnia_less_silica_eV": -1.55, "slab_gap_eV": 2.605, "highest_filled_state_shares": {"Si": 0.02, "O": 0.93, "Hf": 0.02, "La": 0.03, "Te": 0.0}, "lowest_empty_state_shares": {"Si": 0.0, "O": 0.44, "Hf": 0.02, "La": 0.01, "Te": 0.53}, "threshold_shift_V": 0.177, "largest_force_left_eV_per_angstrom": 0.115, "dopants": {"La": {"effective_coordination_number": 4.59, "oxygen_bond_angstrom": 2.356, "share_of_its_oxygens_on_Si": 0.55, "share_of_its_oxygens_on_Hf": 0.27}, "Te": {"effective_coordination_number": 3.12, "oxygen_bond_angstrom": 1.912, "share_of_its_oxygens_on_Si": 0.18, "share_of_its_oxygens_on_Hf": 0.53}}, "Si_O_Si_bridges": 44, "oxygens_on_one_Si": 8, "O_O_bonds": 0}, "structure_from_the_learned_potentials": {"cell_angstrom": [10.5, 10.5, 30.0], "elements": "Si Si Si O Si O Si O O O O Si Si Si Si O O Si O Si Si O O Si O Si O O Si O O Si O Si O Si Si O Si Si Si O O O O O O O O Si O O O O Si O O O O O O O O O O O O O O O O O O Hf Hf O O O O O O O O O Hf O O O O O O O O Hf O O O Hf O Hf O O Hf O Hf Hf Hf O O O Hf O O Hf Hf O O Hf O O Hf Hf O O O Hf Hf O O Hf Hf O Hf O O O O Hf Hf O O Hf O O O O O La Te O O O Te O Te O Te O O O O O La Te O Te O", "tags": "10111100011101110101110110100110100001000111000001010100100100000101011121111211211122212221211122121122112222222211222211212111121121211212122111111111111111111111111", "positions_angstrom": [[3.003, 6.311, 11.479], [4.583, 10.281, 6.286], [5.634, 7.438, 11.34], [2.169, 10.081, 11.921], [1.151, 8.799, 11.994], [8.818, 2.265, 12.163], [7.96, 3.932, 8.672], [3.571, 0.845, 5.529], [2.392, 4.998, 7.791], [4.317, 1.38, 11.672], [5.911, 6.88, 9.841], [8.419, 6.524, 12.107], [2.43, 1.911, 6.045], [2.712, 1.025, 11.499], [5.302, 2.299, 10.68], [2.675, 0.953, 9.894], [4.439, 0.126, 7.889], [1.515, 3.79, 12.526], [9.932, 1.533, 7.545], [9.03, 3.766, 11.66], [8.189, 1.016, 11.313], [4.508, 6.457, 12.055], [4.771, 2.489, 9.067], [0.814, 9.176, 15.024], [8.42, 3.878, 10.19], [3.667, 1.329, 8.691], [3.126, 6.468, 9.879], [2.744, 3.464, 5.617], [8.448, 7.494, 6.843], [6.675, 1.478, 10.797], [5.18, 8.941, 11.497], [3.612, 7.319, 6.574], [2.541, 4.81, 11.844], [7.721, 10.218, 6.105], [0.664, 5.128, 5.925], [2.115, 6.365, 8.622], [6.062, 6.389, 8.312], [1.272, 4.222, 14.144], [2.249, 4.91, 6.166], [8.604, 1.15, 8.398], [9.87, 1.815, 5.941], [1.892, 2.239, 12.222], [0.203, 8.62, 10.64], [8.864, 6.754, 10.546], [9.361, 3.34, 5.604], [0.924, 1.578, 5.476], [7.606, 2.42, 8.214], [9.434, 7.773, 8.121], [8.337, 8.736, 5.803], [10.014, 7.465, 9.643], [4.711, 6.505, 7.452], [5.403, 3.729, 11.456], [7.852, 10.403, 7.718], [8.056, 10.279, 12.259], [9.651, 4.77, 6.347], [9.295, 4.494, 7.92], [0.662, 6.379, 9.304], [6.132, 10.405, 5.76], [3.072, 6.178, 5.517], [9.537, 6.938, 13.146], [4.128, 8.732, 5.987], [7.008, 7.414, 7.537], [8.808, 6.131, 6.013], [6.715, 4.896, 8.302], [2.352, 7.602, 7.583], [0.466, 9.082, 13.441], [8.712, 0.802, 5.362], [2.015, 7.421, 12.117], [2.51, 1.845, 7.673], [9.019, 0.843, 9.92], [6.954, 7.179, 12.291], [0.089, 4.123, 11.841], [8.635, 1.609, 24.565], [3.221, 6.768, 20.469], [8.437, 10.42, 20.481], [3.878, 3.723, 14.084], [5.548, 1.388, 16.996], [8.605, 3.36, 22.611], [2.006, 8.477, 20.694], [4.51, 5.193, 20.998], [0.95, 8.595, 24.638], [4.556, 8.578, 20.953], [1.693, 3.145, 19.332], [7.258, 2.702, 18.447], [4.76, 5.097, 23.095], [8.639, 8.601, 24.574], [8.602, 10.348, 22.619], [2.031, 5.119, 20.609], [5.879, 3.35, 22.798], [3.389, 1.602, 24.577], [8.608, 6.859, 22.609], [4.217, 1.548, 20.93], [0.635, 6.853, 22.809], [3.425, 3.557, 20.496], [1.836, 9.109, 17.858], [4.358, 0.498, 14.619], [3.391, 8.592, 24.565], [7.349, 6.85, 24.191], [1.745, 6.72, 18.757], [10.015, 5.105, 23.096], [9.856, 5.073, 20.971], [4.268, 8.717, 16.51], [7.344, 3.355, 24.191], [3.356, 6.831, 22.617], [8.401, 6.683, 20.53], [3.195, 10.175, 20.577], [10.015, 8.6, 23.108], [3.35, 10.354, 22.62], [3.35, 3.341, 22.611], [3.389, 5.088, 24.571], [10.016, 1.603, 23.103], [0.948, 1.603, 24.633], [0.946, 5.103, 24.629], [7.347, 10.352, 24.199], [5.713, 8.63, 19.122], [6.397, 2.438, 13.933], [0.627, 3.353, 22.812], [2.1, 10.348, 24.208], [6.2, 8.598, 24.623], [0.628, 10.35, 22.825], [8.392, 3.318, 20.347], [0.56, 8.471, 19.273], [6.194, 5.101, 24.62], [9.656, 3.607, 18.838], [8.636, 5.109, 24.562], [3.602, 0.107, 16.274], [5.632, 1.551, 19.249], [1.344, 7.692, 15.546], [1.506, 0.459, 19.821], [2.099, 6.844, 24.202], [2.82, 7.494, 17.125], [2.649, 1.554, 17.44], [4.758, 1.602, 23.101], [7.223, 8.338, 20.401], [6.196, 1.608, 24.624], [7.034, 10.343, 18.811], [4.613, 3.227, 19.001], [4.767, 8.596, 23.098], [0.504, 5.017, 19.215], [5.874, 10.352, 22.814], [9.771, 8.755, 20.945], [2.099, 3.349, 24.2], [5.881, 6.847, 22.8], [7.373, 5.068, 20.264], [9.762, 6.83, 18.998], [0.939, 4.707, 16.815], [4.238, 7.216, 18.748], [5.953, 10.271, 13.198], [7.012, 2.499, 16.579], [7.919, 6.205, 15.675], [7.073, 1.615, 20.69], [6.757, 7.686, 17.644], [1.035, 1.623, 18.396], [3.318, 5.747, 16.035], [8.404, 9.777, 17.021], [1.836, 10.334, 15.372], [6.342, 7.236, 15.831], [8.384, 1.146, 16.351], [6.901, 8.856, 15.087], [9.584, 9.956, 18.614], [4.449, 10.3, 18.972], [9.618, 1.524, 20.869], [10.109, 6.075, 15.086], [5.604, 4.037, 13.393], [9.876, 9.326, 15.841], [2.507, 4.08, 15.768], [8.19, 4.899, 12.467]]}, "structure_after_r2SCAN": {"cell_angstrom": [10.5, 10.5, 30.0], "elements": "Si Si Si O Si O Si O O O O Si Si Si Si O O Si O Si Si O O Si O Si O O Si O O Si O Si O Si Si O Si Si Si O O O O O O O O Si O O O O Si O O O O O O O O O O O O O O O O O O Hf Hf O O O O O O O O O Hf O O O O O O O O Hf O O O Hf O Hf O O Hf O Hf Hf Hf O O O Hf O O Hf Hf O O Hf O O Hf Hf O O O Hf Hf O O Hf Hf O Hf O O O O Hf Hf O O Hf O O O O O La Te O O O Te O Te O Te O O O O O La Te O Te O", "tags": "10111100011101110101110110100110100001000111000001010100100100000101011121111211211122212221211122121122112222222211222211212111121121211212122111111111111111111111111", "positions_angstrom": [[2.949, 6.288, 11.474], [4.583, 10.281, 6.286], [5.589, 7.382, 11.319], [2.231, 9.993, 11.863], [1.133, 8.788, 11.859], [8.793, 2.258, 12.164], [7.96, 3.932, 8.672], [3.571, 0.845, 5.529], [2.392, 4.998, 7.791], [4.328, 1.358, 11.621], [5.879, 6.822, 9.839], [8.408, 6.529, 12.107], [2.43, 1.911, 6.045], [2.736, 0.955, 11.471], [5.309, 2.282, 10.648], [2.672, 0.914, 9.87], [4.439, 0.126, 7.889], [1.488, 3.704, 12.399], [9.932, 1.533, 7.545], [9.042, 3.738, 11.618], [8.185, 0.997, 11.307], [4.443, 6.451, 12.077], [4.771, 2.489, 9.067], [0.425, 9.075, 14.746], [8.312, 3.92, 10.218], [3.667, 1.329, 8.691], [3.113, 6.473, 9.883], [2.744, 3.464, 5.617], [8.448, 7.494, 6.843], [6.68, 1.474, 10.778], [5.166, 8.893, 11.42], [3.612, 7.319, 6.574], [2.527, 4.77, 11.817], [7.721, 10.218, 6.105], [0.664, 5.128, 5.925], [2.115, 6.365, 8.622], [6.062, 6.389, 8.312], [1.134, 4.054, 14.0], [2.249, 4.91, 6.166], [8.604, 1.15, 8.398], [9.87, 1.815, 5.941], [1.891, 2.158, 12.165], [0.257, 8.639, 10.472], [8.911, 6.755, 10.575], [9.361, 3.34, 5.604], [0.924, 1.578, 5.476], [7.606, 2.42, 8.214], [9.434, 7.773, 8.121], [8.337, 8.736, 5.803], [10.028, 7.439, 9.604], [4.711, 6.505, 7.452], [5.388, 3.717, 11.418], [7.852, 10.403, 7.718], [8.025, 10.249, 12.227], [9.651, 4.77, 6.347], [9.295, 4.494, 7.92], [0.651, 6.327, 9.278], [6.132, 10.405, 5.76], [3.072, 6.178, 5.517], [9.398, 7.04, 13.226], [4.128, 8.732, 5.987], [7.008, 7.414, 7.537], [8.808, 6.131, 6.013], [6.715, 4.896, 8.302], [2.352, 7.602, 7.583], [0.241, 9.138, 13.146], [8.712, 0.802, 5.362], [1.919, 7.372, 12.088], [2.51, 1.845, 7.673], [9.028, 0.86, 9.921], [6.893, 7.037, 12.243], [0.121, 4.022, 11.603], [8.152, 1.418, 24.143], [2.765, 6.59, 20.06], [7.945, 10.252, 20.084], [3.814, 3.63, 13.994], [5.16, 1.322, 16.635], [8.121, 3.169, 22.189], [1.537, 8.292, 20.332], [4.035, 5.008, 20.58], [0.467, 8.404, 24.216], [4.093, 8.414, 20.527], [1.182, 2.928, 19.015], [6.838, 2.501, 18.163], [4.276, 4.907, 22.673], [8.155, 8.411, 24.152], [8.119, 10.158, 22.197], [1.571, 4.948, 20.198], [5.396, 3.16, 22.376], [2.906, 1.411, 24.155], [8.124, 6.669, 22.187], [3.739, 1.366, 20.521], [0.152, 6.663, 22.387], [2.952, 3.371, 20.086], [1.435, 9.016, 17.596], [4.059, 0.388, 14.309], [2.907, 8.402, 24.143], [6.866, 6.66, 23.769], [1.299, 6.581, 18.362], [9.532, 4.915, 22.674], [9.384, 4.892, 20.555], [3.934, 8.625, 16.247], [6.86, 3.164, 23.769], [2.872, 6.64, 22.195], [7.933, 6.506, 20.096], [2.715, 9.992, 20.15], [9.532, 8.41, 22.686], [2.866, 10.164, 22.198], [2.867, 3.151, 22.189], [2.905, 4.898, 24.149], [9.532, 1.412, 22.681], [0.465, 1.413, 24.211], [0.462, 4.912, 24.207], [6.863, 10.162, 23.777], [5.256, 8.475, 18.705], [6.281, 2.38, 13.868], [0.144, 3.162, 22.39], [1.616, 10.158, 23.786], [5.716, 8.408, 24.201], [0.145, 10.16, 22.403], [7.937, 3.155, 19.928], [0.1, 8.295, 18.911], [5.711, 4.911, 24.198], [9.193, 3.464, 18.393], [8.152, 4.919, 24.14], [3.296, 0.029, 15.971], [5.177, 1.384, 18.89], [0.813, 7.568, 15.321], [1.019, 0.3, 19.47], [1.615, 6.654, 23.78], [2.407, 7.444, 16.791], [2.195, 1.448, 17.083], [4.275, 1.412, 22.679], [6.752, 8.158, 19.995], [5.713, 1.417, 24.202], [6.552, 10.185, 18.434], [4.142, 3.061, 18.587], [4.283, 8.406, 22.676], [0.071, 4.839, 18.812], [5.391, 10.161, 22.392], [9.292, 8.552, 20.538], [1.616, 3.158, 23.778], [5.398, 6.656, 22.378], [6.902, 4.897, 19.861], [9.31, 6.643, 18.564], [0.672, 4.455, 16.608], [3.804, 7.037, 18.358], [5.866, 10.257, 13.09], [6.607, 2.466, 16.276], [7.503, 5.918, 15.414], [6.583, 1.417, 20.36], [6.395, 7.495, 17.316], [0.583, 1.435, 18.017], [2.914, 5.71, 15.724], [7.998, 9.714, 16.627], [1.551, 10.122, 15.138], [5.976, 7.008, 15.532], [7.932, 1.093, 15.993], [6.581, 8.594, 14.776], [9.125, 9.803, 18.231], [3.977, 10.165, 18.549], [9.138, 1.349, 20.438], [9.736, 5.753, 14.949], [5.504, 4.008, 13.333], [9.492, 9.444, 15.484], [2.298, 3.967, 15.617], [8.355, 4.887, 12.546]]}, "run_times": ["melt and quench of 2 cells with the learned potential PET-MAD, 64 runs (167 atoms): 2,096 to 5,328 s each on 4 vCPUs (AMD EPYC, Intel Xeon).", "r²SCAN relaxation, 128 runs (167 atoms): 142 to 1,165 s each on 16 vCPUs (AMD EPYC, Intel Xeon).", "HSE06 single point, 4 runs (167 atoms): 651 to 1,505 s each on 16 vCPUs (AMD EPYC, Intel Xeon)."]}